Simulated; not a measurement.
{"formula": "CsCo(SeO4)2", "space_group": "P-1", "property": "magnetic ground state among collinear orders", "method": {"name": "r²SCAN+U (U = 2.3 eV on Co)", "program": "dft", "known_error": "On oxides and halides with a U in our tests, it told rightly whether a magnet has a net moment or is an antiferromagnet in 158 of 184, missed measured ordered moments by 0.3 μB on average, and gave an order to 10 of 11 that really have none. Its competing phases and elements may have used any of our builds. Put on one zero, their energies agreed within 0.13 meV per atom in nine of ten, but about one magnetic run in fifty ended in another state."}, "notes": ["The moments are spins alone, and a site's is that within a sphere whose radius is about 0.4 of its atom's shortest bond.", "A label such as O4 counts that element's sites, in the structure's order.", "The crystal's structure is within 0.1 Å of space group P-3.", "In our tests on oxides, the gap in r²SCAN with a U missed measured ones by 0.5 eV on average, and was about as often too wide as too narrow.", "With a U, an order of the d orbitals can distort a crystal far more than it really does."], "caution": "Some of these results are doubtful; see the notes after them.", "values": {"magnetic_order": "ferromagnetic", "kind_of_order_is_decided_in_this_method": false, "net_moment_μB_per_formula_unit": 4.0, "magnetisation_T": 0.24, "site_moments_μB": {"Co": 3.07, "O4": 0.03, "O1": 0.08, "O3": 0.11, "O2": 0.09}, "list_of_orders": [{"order": "spins opposed in none of the Co–Co pairs at 4.97 Å, none at 5.01 Å and all at 9.11 Å", "energy_meV_per_magnetic_atom": 0.0}, {"order": "parallel spins", "energy_meV_per_magnetic_atom": 0}, {"order": "spins opposed in all of the Co–Co pairs at 4.97 Å, half at 5.01 Å and all at 9.11 Å", "energy_meV_per_magnetic_atom": 0.7}, {"order": "spins opposed in all of the Co–Co pairs at 4.97 Å, half at 5.01 Å and none at 9.11 Å", "energy_meV_per_magnetic_atom": 0.7}]}, "structure": {"cell": {"a": 4.968, "b": 5.014, "c": 9.105, "alpha": 89.82, "beta": 89.72, "gamma": 60.32}, "sites": [["Cs", "1a", 0, 0, 0], ["Co", "1b", 0, 0, 0.5], ["Se", "2i", 0.3335, 0.3367, 0.6875], ["O", "2i", 0.0388, 0.2991, 0.6297], ["O", "2i", 0.3047, 0.6624, 0.6284], ["O", "2i", 0.3324, 0.9596, 0.3685], ["O", "2i", 0.333, 0.3371, 0.8655]], "relaxed_in": "r²SCAN+U (U = 2.3 eV on Co)", "starting_structure": "a calculated one, made by putting other elements into a structure from the Materials Project or the Crystallography Open Database and relaxing it with the learned potential PET-OMat"}, "ground_state": {"method": "r²SCAN+U", "program": "dft", "energy_above_hull_meV_per_atom": 9}, "notes_on_the_results": {"notes": ["By their coarse meshes of k-points, the list's energies can be several meV off.", "The crystal's relaxation began in space group P-3 with 12 atoms in the primitive cell, and didn't keep that symmetry.", "Another structure of this formula, one built by analogy with a form of CsMnSe₂O₈, in space group C2/m, lies 5 meV per atom below the crystal.", "The magnetic order is undecided, since the lowest states are too close to rank with confidence. One of them has opposed spins and no net moment, and the values are for another.", "This is the lowest state found from ten collinear starts. The list's distances and energies, per Co, are from rougher runs with fewer k-points, on the structure relaxed from parallel spins. With the full k-points, and relaxed only where that promised a gain, the best other state lies within 0.1 meV per Co of it. In the rougher runs, an opposed order at +0.7 meV per Co has a gap in r²SCAN+U that is 0.09 eV wider than parallel spins'. The list leaves out further states, from +1.2 up.", "The electrons with a U may settle in several states, and this is the lowest that a search found in this cell. The orbitals with a U have less symmetry than the starting structure, and the atoms were free to follow. A run that starts from free atoms' orbitals, with high parallel spins, ends instead in a metal. That lies 35 meV per atom above the lowest state that a search of the orbitals finds, with both on a starting guess that a learned potential had relaxed and DFT hadn't."]}}